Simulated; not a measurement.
{"formula": "Cs2NaFeCl6", "space_group": "Fm-3m", "property": "the electronic and static permittivities, Born charges and optical vibrations at Γ", "method": {"name": "the dielectric response, starting from the crystal as relaxed in r²SCANh", "program": "our DFT code", "run_in": "r²SCAN, with HSE06's ε∞", "as_run": ["A magnet's response isn't set up here in r²SCANh, so the crystal was relaxed again in r²SCAN. Its cell is then 0.1% larger, and its gap on the k-mesh is 1.68 eV."], "in_general": "Perturbation theory gives the electronic permittivity and, except in most magnets, the Born charges. Where it can't take the ground state's functional, another stands in. Harmonic vibrations give the ions' part. Against measurements, r²SCAN's electronic permittivity was typically 5% off (HSE06's 2%), at worst 31% high or 66% low, and the top frequency 3%. Across 120 crystals, r²SCAN's static permittivity was typically 4% off below 20, and 21% above. Our DFT code gives the electrons' response and force constants. A repeat uses VASP. Our own scripts take slopes where runs give only forces or Berry phases, impose symmetry and sum rules, find the modes, and apply Gonze and Lee's formulas.", "caveats": ["Our DFT code calculated the vibrations at Γ and the Born charges in r²SCAN, from the forces and the Berry phases with atoms moved, for the relaxed crystal, in its magnetic order and averaged over that order's domains. Perturbation theory here doesn't take that functional with spin, so the electronic permittivity is HSE06's, on the same structure. In our tests HSE06's electronic permittivity was 5% below the measured one in MnO, and 7 to 25% below PBEsol+U's in four oxides."]}, "notes": ["A magnet's response isn't set up here in r²SCANh, so the crystal was relaxed again in r²SCAN. Its cell is then 0.1% larger, and its gap on the k-mesh is 1.68 eV.", "Our DFT code calculated the vibrations at Γ and the Born charges in r²SCAN, from the forces and the Berry phases with atoms moved, for the relaxed crystal, in its magnetic order and averaged over that order's domains. Perturbation theory here doesn't take that functional with spin, so the electronic permittivity is HSE06's, on the same structure. In our tests HSE06's electronic permittivity was 5% below the measured one in MnO, and 7 to 25% below PBEsol+U's in four oxides."], "structure": {"cell": {"a": 10.357}, "sites": [["Cs", "8c", 0.25, 0.25, 0.25], ["Na", "4a", 0, 0, 0], ["Fe", "4b", 0.5, 0.5, 0.5], ["Cl", "24e", 0.2685, 0, 0]], "relaxed_in": "r²SCANh", "starting_structure": "a measured one from the Crystallography Open Database"}, "values": {"electronic_permittivity": "2.96 (in HSE06, on the structure from r²SCAN)", "static_permittivity": 7.8, "refractive_index": "1.722 (in HSE06, on the structure from r²SCAN)", "birefringence": "0 (in HSE06, on the structure from r²SCAN)", "lowest_optical_vibration_at_Γ_in_cm⁻¹": "53 (in r²SCAN)", "highest_vibration_at_Γ_without_the_longitudinal_shift_in_cm⁻¹": "287 (in r²SCAN)", "highest_vibration_at_Γ_with_the_longitudinal_shift_in_cm⁻¹": 294}, "notes_on_the_results": {"notes": ["Electronic permittivity ε∞, with the ions held: 2.96. Well below the gap and above the vibrations, the mean gives a refractive index of 1.722.", "Born charges in e, as means over directions: Cs +1.31, Na +1.46, Fe +3.26, Cl −1.22 (principal values −2.03, −0.82 and −0.82).", "Static permittivity, with the ions free and the cell held: 7.80. Of the 4.84 that the ions add to the mean, 2.60 comes from the vibration at 130 cm⁻¹ (kinetic energy 54% Na and 37% Cl), 1.26 from that at 69 cm⁻¹ (52% Cs, 31% Cl and 12% Fe) and 0.98 from that at 245 cm⁻¹ (63% Cl and 37% Fe). The polar vibrations' mean frequency, weighted by what each adds and taken over inverse squares, is 106 cm⁻¹.", "Optical vibrations at Γ, without the longitudinal shift, in cm⁻¹: 53 (×3), 58 (×3), 69* (×3), 110 (×3), 130* (×3), 160 (×3), 171 (×2), 190* (×3), 245* (×3), 287. Those marked * are infrared-active. The lowest one's kinetic energy is 99% Cs, and the highest one's 100% Cl. With the field that a long polar wave brings, the highest frequency in any direction is 294 cm⁻¹, and that vibration's kinetic energy is 56% Cl and 40% Fe.", "For comparison, the crystal was relaxed again and calculated wholly in PBEsol, with a U of 3.5 eV on Fe. Its volume there is 2.4% smaller. That gives a mean electronic permittivity of 3.40 and a static one of 8.59, with the lowest vibration at 47 cm⁻¹."]}, "run_times": {"this_calculation": ["Our DFT code, r²SCAN single point (20 atoms, 36 k-points, spin-polarised): 17 s on 4 vCPUs (AMD EPYC).", "Our DFT code, r²SCAN single point (20 atoms, 72 k-points, spin-polarised): 10 s on 16 vCPUs (Intel Xeon).", "Our DFT code, r²SCAN relaxation (20 atoms, 36 k-points, spin-polarised, 3 steps): 9 s on 16 vCPUs (Intel Xeon).", "Our DFT code, r²SCAN single point with band energies, 2 runs (20 atoms, 72 k-points, spin-polarised): 15 s (bands at 25 k-points) and 17 s (bands at 29 k-points) on 16 vCPUs (Intel Xeon).", "Our DFT code, r²SCAN finite-difference Γ-point phonons with their ground state (20 atoms, 36 k-points, spin-polarised): 7.8 min on 16 vCPUs (AMD EPYC).", "Our DFT code, r²SCAN single point with Berry-phase polarisation, 5 runs (20 atoms, 48 k-points, spin-polarised): 2.1 to 3.6 min each on 4 vCPUs (AMD EPYC), summing to 16 min.", "Our DFT code, r²SCAN single point with Berry-phase polarisation, 8 runs (20 atoms, 48 k-points, spin-polarised): 49 s to 2.3 min each on 16 vCPUs, summing to 12 min.", "Our DFT code, HSE06 single point (20 atoms, 8 k-points, spin-polarised): 28 s on 16 vCPUs (AMD EPYC).", "Our DFT code, HSE06 DFPT permittivity and Born charges with their ground state (20 atoms, 8 k-points, spin-polarised): 6.8 min on 32 vCPUs (Intel Xeon).", "Our DFT code, PBEsol+U single point, 2 runs (20 atoms, spin-polarised): 14 s (36 k-points) and 35 s (72 k-points) on 4 vCPUs (AMD EPYC).", "Our DFT code, PBEsol+U relaxation (20 atoms, 36 k-points, spin-polarised, 5 steps): 10 s on 16 vCPUs (Intel Xeon).", "Our DFT code, PBEsol+U single point with band energies, 2 runs (20 atoms, 72 k-points, spin-polarised): 16 s (bands at 29 k-points) and 22 s (bands at 34 k-points) on 16 vCPUs (Intel Xeon).", "Our DFT code, PBEsol+U DFPT Γ-point phonons, permittivity and Born charges with their ground state (20 atoms, 36 k-points, 144-point k-mesh for the field's response in a reduced basis, spin-polarised): 14 min on 16 vCPUs (Intel Xeon).", "Together these used 14 vCPU-hours."]}}